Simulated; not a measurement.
{"formula": "RbNaZn2P2", "space_group": "P-3m1", "property": "point defect", "of": {"defect": "interstitial P"}, "method": {"name": "HSE06 supercell at one k-point, with the atoms held where r²SCAN left them after a search in PBEsol, and corrected for its size", "program": "VASP 6.6.1, with our DFT code for the band gap and the permittivities, and pydefect 0.10.1 for the correction", "known_error": "This sort of defect wasn't checked systematically, but donors' levels deeper than 0.1 eV were 0.3 eV from measured ones on average, and anion vacancies' 0.5 eV; it binds localised holes less deeply than our study in r²SCAN, by up to 2 eV in the widest gaps."}, "notes": ["Charges from +1 to −3 were calculated, in a supercell of 54 atoms whose images lie 11.9 Å apart. There, at one mean-value k-point, away from Γ, VASP relaxed 18 defect structures with PBEsol, and then, with r²SCAN, the best at each charge that the defect held. A relaxation stops, often at its first step in the second functional, once it is predicted to gain under 4 meV more in the first or 8 meV in the second, and that gain is counted. One that runs out of steps may have up to 50 meV left. The size correction (after Kumagai and Oba) uses a static permittivity of 8.8 to 13.1 by axis.", "Only its likeliest places were calculated, so a lower one may have been missed. Only the nearest neighbours are listed, so longer bonds may be left out.", "The remaining notes are on the crystal's structure and ground state.", "The gap in r²SCAN is typically 20 to 30% too narrow, by our tests."], "caution": "Some of these results are doubtful; see the notes after them.", "structure": {"cell": {"a": 4.046, "c": 9.678}, "sites": [["Rb", "1a", 0, 0, 0], ["Na", "1b", 0, 0, 0.5], ["Zn", "2d", "1/3", "2/3", 0.2854], ["P", "2d", "1/3", "2/3", 0.7206]], "relaxed_in": "r²SCAN", "starting_structure": "a calculated one from the Open Quantum Materials Database"}, "values": {"host_band_gap_eV": 1.61, "stable_charges": [0, -1], "further_charges_may_be_stable": true, "transition_levels": [{"charges": "0/-1", "above_valence_band_eV": null, "below_conduction_band_eV": null}]}, "ground_state": {"method": "r²SCAN", "program": "our DFT code", "energy_above_hull_meV_per_atom": 0, "magnetic_order": "none"}, "notes_on_the_results": {"notes": ["VASP then ran HSE06 on five of the defect's structures and on the perfect cell, with the atoms held. Those are the states that were stable in r²SCAN or might become so, and the hybrid hasn't tested any other charge. The valence-band top is the perfect cell's highest level, moved by r²SCAN's step from its k-point to the true top, and the gap of 1.6 eV is HSE06's by our DFT code.", "As the Fermi level rises through the gap, the defect's charge goes from 0 to −1. (0/−1) isn't settled: at a charge of 0, the study in r²SCAN, with self-interaction taken out, traps its hole, and the hybrid binds it less than that study does, and by under 0.6 eV if at all, on a structure from that study. Whatever that state's energy, the charges +1 and −1 cross 0.04 eV above the valence-band top and 1.57 eV below the conduction-band bottom, so the acceptor level is at least that deep. It isn't known whether the defect can turn positive.", "Counting from the valence-band top, the study from r²SCAN's energies, in the same gap, has (0/−1) at 0.34 eV. That study's energy at a charge of 0 isn't plain r²SCAN's, whose self-interaction tends to spread a carrier. The trapped hole's energy is taken from its orbital, as calculated in the same structure without that carrier.", "At a charge of −1, it has 1 P at 2.25 Å and 3 Zn at 2.49 Å, and one P atom has moved 1.1 Å away from it.", "With self-interaction taken out, the study in r²SCAN traps a hole 0.34 eV from the valence-band top, at a charge of 0. Methods can differ by half an eV or more on such a carrier, even on one structure.", "These further numbers aren't settled. A state at a charge of 0 isn't counted, since a carrier is bound less than in r²SCAN with its self-interaction taken out. If it is counted, then by HSE06's own states, at +1, 0, −1 and −2, (0/−1) lies 0.27 eV above the valence-band top.", "No starting structure put a second hole into the first one's distortion, so a state with two may lie lower than any here, which would deepen its level or add one."]}, "run_times": {"this_property": ["Our DFT code, r²SCAN single point (6 atoms, 72 k-points): 6 s on 4 vCPUs (Intel Xeon).", "Our DFT code, HSE06 single point with band energies (6 atoms, 144 k-points, bands at 4 k-points): 75 s on 16 vCPUs (Intel Xeon).", "Our DFT code, r²SCAN single point with band energies (6 atoms, 144 k-points, bands at 4 k-points): 6 s on 4 vCPUs (Intel Xeon).", "Our DFT code, r²SCAN DFPT Γ-point phonons, permittivity and Born charges with their ground state (6 atoms, 243 k-points, 576-point k-mesh for the density and further k-points of its own for the field's response): 56 s on 16 vCPUs (Intel Xeon).", "pydefect, finite-size charge corrections, 29 runs: 1 to 5 s each on 4 vCPUs, summing to 76 s.", "Its runs, timed or not, include those on the perfect crystal, and the semilocal search for the defect's structures."]}}